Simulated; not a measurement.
{"formula": "K2NaMgBr5", "space_group": "Cmc2_1", "property": "electric field gradients and quadrupole couplings", "method": {"name": "r²SCAN+rVV10", "program": "dft", "known_error": "In our tests on 74 crystals, 83 quadrupole couplings of various elements lay typically 10% from the measured ones, and within 25% four times in five, though small ones can be far off."}, "notes": ["The gradients are for atoms at rest. Vzz is the tensor's principal value of largest size. A coupling is the size of eQVzz/h, for the isotope's tabulated quadrupole moment Q (Stone, IAEA, INDC(NDS)-0833, 2021). A site's number counts its element's sites in the structure's order.", "The remaining notes are on the crystal's structure and ground state.", "The gap of a halide in r²SCAN+rVV10 is typically 25 to 35% too narrow, by our tests."], "caution": "Some of these results are doubtful; see the notes after them.", "values": {"sites": {"K1": {"Vzz_1e21_V_per_m2": -1.41, "asymmetry": 0.16, "isotope": "39K", "quadrupole_coupling_size_MHz": 2.06, "highest_NQR_line_MHz": 1.03}, "K2": {"Vzz_1e21_V_per_m2": 0.79, "asymmetry": 0.04, "isotope": "39K", "quadrupole_coupling_size_MHz": 1.16, "highest_NQR_line_MHz": 0.579}, "Na": {"Vzz_1e21_V_per_m2": 0.48, "asymmetry": 0.68, "isotope": "23Na", "quadrupole_coupling_size_MHz": 1.21, "highest_NQR_line_MHz": 0.652}, "Mg": {"Vzz_1e21_V_per_m2": -0.65, "asymmetry": 0.23, "isotope": "25Mg", "quadrupole_coupling_size_MHz": 3.12, "highest_NQR_line_MHz": 0.925}, "Br1": {"Vzz_1e21_V_per_m2": -13.5, "asymmetry": 0.86, "Vzz_axis": "at 89° to its shortest bond (to Mg)", "isotope": "79Br", "quadrupole_coupling_size_MHz": 101, "highest_NQR_line_MHz": 56.5}, "Br2": {"Vzz_1e21_V_per_m2": -4.07, "asymmetry": 0.42, "Vzz_axis": "towards a neighbouring K", "isotope": "79Br", "quadrupole_coupling_size_MHz": 30.4, "highest_NQR_line_MHz": 15.6}, "Br3": {"Vzz_1e21_V_per_m2": 8.64, "asymmetry": 0.25, "Vzz_axis": "towards a neighbouring Mg", "isotope": "79Br", "quadrupole_coupling_size_MHz": 64.5, "highest_NQR_line_MHz": 32.6}, "Br4": {"Vzz_1e21_V_per_m2": 10.1, "asymmetry": 0.38, "Vzz_axis": "along its bonds to Mg and Na", "isotope": "79Br", "quadrupole_coupling_size_MHz": 75.6, "highest_NQR_line_MHz": 38.7}, "Br5": {"Vzz_1e21_V_per_m2": 10.1, "asymmetry": 0.6, "Vzz_axis": "towards a neighbouring Mg", "isotope": "79Br", "quadrupole_coupling_size_MHz": 75.7, "highest_NQR_line_MHz": 40.1}}}, "structure": {"cell": {"a": 4.317, "b": 18.042, "c": 13.706}, "sites": [["K", "4a", 0, 0.1096, 0], ["K", "4a", 0, 0.1522, 0.3787], ["Na", "4a", 0, 0.2131, 0.6687], ["Mg", "4a", 0, 0.4739, 0.2456], ["Br", "4a", 0, 0.0471, 0.6473], ["Br", "4a", 0, 0.2822, 0.0298], ["Br", "4a", 0, 0.3316, 0.31], ["Br", "4a", 0, 0.3791, 0.6906], ["Br", "4a", 0, 0.4848, 0.9202]], "relaxed_in": "r²SCAN+rVV10", "starting_structure": "a calculated one from the Alexandria database"}, "ground_state": {"method": "r²SCAN+rVV10", "program": "dft", "energy_above_hull_meV_per_atom": 30, "magnetic_order": "none"}, "notes_on_the_results": {"notes": ["By Löwdin's projections, Br1's p orbital along the axis of Vzz holds 1.95 electrons, and the two across it 1.88 each on average; Br4's p orbital along the axis of Vzz holds 1.88 electrons, and the two across it 1.94 each on average; Br5's p orbital along the axis of Vzz holds 1.86 electrons, and the two across it 1.94 each on average. These counts move charge from anions to cations, so they compare only between sites with like neighbours, and to about 0.03 electron. In our tests an imbalance of under 0.2 electron followed the gradient poorly.", "Where the asymmetry is near 1, Vzz's sign and axis say little."]}, "run_times": {"this_property": ["r²SCAN+rVV10 single point with electric field gradients (18 atoms, 80 k-points): 16 s on 16 vCPUs (Intel Xeon).", "r²SCAN+rVV10 single point (18 atoms, 80 k-points): 34 s on 16 vCPUs (Intel Xeon).", "Together these used 13 vCPU-minutes."]}}